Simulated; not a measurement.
{"formula": "HfPd8Al2", "space_group": "Immm", "property": "relaxed structure and formation energy", "method": {"name": "r²SCAN", "program": "dft", "known_error": "On alloys and other crystals with few anions or none in our tests, it missed measured formation enthalpies by 0.05 eV per atom and volumes by 1.5% on average. Its competing phases and elements may have used any of our builds. Put on one zero, their energies agreed within 0.13 meV per atom in nine of ten, but about one magnetic run in fifty ended in another state."}, "notes": ["A learned potential took the relaxation's first steps, and DFT finished it. No distortion of lower symmetry was looked for, except any that an order of spins or orbitals brings, so the crystal may be unstable against one.", "The values with spin–orbit coupling rest on a further run, with no atom moved. All the others leave it out.", "The hull is built from a list of measured and predicted phases of these elements, in the same method. Most of those were relaxed by a learned potential and then loosely by DFT, which in a few left the potential's cell as it was.", "In our tests the cohesive energies of 22 transition metals missed by 0.4 eV per atom on average, and a compound carries its elements' errors in proportion.", "The states at the Fermi level are averaged over about 0.1 eV.", "A label such as Pd1 counts that element's sites, in the structure's order.", "The formation energy is relative to hcp Hf, fcc Pd (ferromagnetic in r²SCAN, unlike the real metal; the moments lower that metal by about 10 meV per Pd atom) and fcc Al.", "Our list of phases has no other structure of this formula, so none was compared."], "values": {"formation_energy_eV_per_atom": -0.735, "energy_above_hull_meV_per_atom": 55, "cohesive_energy_eV_per_atom": 4.95, "band_gap_eV": 0.0, "states_at_fermi_level_per_eV_per_atom": 0.33, "unenhanced_sommerfeld_coefficient_mJ_per_K2_per_mol_of_atoms": 0.79, "density_g_per_cm3": 10.62, "volume_Å3_per_atom": 15.41, "magnetic_order": "none", "formation_energy_with_spin_orbit_eV_per_atom": -0.732, "band_gap_with_spin_orbit_eV": 0.0, "states_at_fermi_level_with_spin_orbit_per_eV_per_atom": 0.34, "dimensions_of_bonding": 3, "is_polar": false, "nearest_neighbours_Å": {"Pd–Al": 2.53, "Hf–Pd": 2.71}, "neighbours": {"Hf": "12 Pd (4 at 2.71, 4 at 2.79 and 4 at 2.88 Å) [cuboctahedron]", "Pd1": "2 Al at 2.67 Å, 7 Pd (1 at 2.74, 2 at 2.76 and 4 at 2.85 Å) and 2 Hf at 2.88 Å", "Pd2": "2 Hf at 2.71 Å, 8 Pd (2 at 2.74, 2 at 2.76 and 4 at 2.79 Å) and 2 Al at 2.85 Å [cuboctahedron]", "Pd3": "3 Al (2 at 2.53 and 1 at 2.65 Å), 8 Pd at 2.74 to 3.02 Å and 1 Hf at 2.79 Å", "Al": "10 Pd at 2.53 to 2.85 Å"}, "shortest_distances_of_other_pairs_Å": {"Hf–Al": 3.84}, "lowest_mixture_of_other_formulas": [{"formula": "Hf3Pd12Al", "space_group": "P4/mmm", "share_of_atoms": 0.485, "formation_energy_eV_per_atom": -0.834, "structure_is_from": "Alexandria"}, {"formula": "Pd5Al2", "space_group": "Pnma", "share_of_atoms": 0.424, "formation_energy_eV_per_atom": -0.731, "structure_is_by_analogy": true}, {"formula": "Pd2Al", "space_group": "Pnma", "share_of_atoms": 0.091, "formation_energy_eV_per_atom": -0.828, "structure_is_from": "the Materials Project"}], "energy_above_that_mixture_meV_per_atom": 55}, "structure": {"cell": {"a": 4.017, "b": 6.881, "c": 12.265}, "sites": [["Hf", "2a", 0, 0, 0], ["Pd", "4h", 0, 0.1994, 0.5], ["Pd", "4j", 0.5, 0, 0.1487], ["Pd", "8l", 0, 0.2803, 0.1647], ["Al", "4i", 0, 0, 0.3132]], "relaxed_in": "r²SCAN", "before_relaxation": {"source": "a calculated one from the Alexandria database", "space_group": "Immm", "cell": {"a": 4.037, "b": 6.962, "c": 12.376}, "sites": [["Hf", "2a", 0, 0, 0], ["Pd", "4h", 0, 0.1995, 0.5], ["Pd", "4j", 0.5, 0, 0.1486], ["Pd", "8l", 0, 0.2806, 0.1645], ["Al", "4i", 0, 0, 0.3134]]}}, "notes_on_the_results": {"notes": ["No lower state came from starting with parallel spins."]}, "run_times": {"relaxation_and_ground_state": ["The learned potential PET-MAD, first guess at the structure, which DFT may not use (11 atoms): 14 s on 4 vCPUs (AMD EPYC).", "r²SCAN single point, 5 runs (11 atoms): from 22 s (192 k-points, light settings) to 65 s (480 k-points) on 4 vCPUs (Intel Xeon), summing to 3.0 min.", "r²SCAN relaxation, 2 runs (11 atoms, 5 steps): 15 s (243 k-points) and 19 s (480 k-points) on 16 vCPUs (Intel Xeon).", "r²SCAN single point with band energies (11 atoms, 300 k-points, bands at 233 k-points): 33 s on 16 vCPUs (Intel Xeon).", "r²SCAN single point with density of states (11 atoms, 135 k-points, 1,080-point k-mesh for the density of states): 26 s on 16 vCPUs (Intel Xeon).", "r²SCAN+SOC single point with density of states (11 atoms, 135 k-points, 1,080-point k-mesh for the density of states): 52 s on 16 vCPUs (Intel Xeon).", "Together these used 52 vCPU-minutes."]}}